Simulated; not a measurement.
{"formula": "YZnAsO", "space_group": "R-3m", "property": "spin–orbit splittings at the band edges", "method": {"name": "r²SCAN with spin–orbit coupling", "program": "dft", "known_error": "In our tests on 11 semiconductors with no atom heavier than tellurium, r²SCAN's split-off energies were typically 5% under the measured ones (in Carrier and Wei, arXiv:cond-mat/0403409), while its gaps are usually too narrow, and its spin splittings have had only one test against measurement (Sakano et al., arXiv:1205.3005)."}, "notes": ["The bands, and so the gap, were made self-consistent with spin–orbit coupling, with no atom moved.", "The crystal has an inversion, which with time reversal keeps every level twofold, so no band's spins are split.", "Coordinates of k are in the reciprocal axes of the conventional cell.", "The remaining notes are on the crystal's structure and ground state.", "The gap in r²SCAN is typically 20 to 30% too narrow, by our tests."], "caution": "The crystal's structure or ground state is in some doubt; see the notes after the results.", "structure": {"cell": {"a": 3.949, "c": 30.893}, "sites": [["Y", "6c", 0, 0, 0.1219], ["Zn", "6c", 0, 0, 0.3047], ["As", "6c", 0, 0, 0.3894], ["O", "6c", 0, 0, 0.1939]], "relaxed_in": "r²SCAN", "starting_structure": "a calculated one from the Alexandria database"}, "values": {"r²SCAN_gap_without_the_coupling_eV": 1.12, "r²SCAN_gap_with_the_coupling_eV": 1.02, "valence_top_at": "zone-boundary point k = (0, 0, 1.5)", "conduction_bottom_at": "Γ", "valence_spin_splitting_meV": 0, "valence_spin_splitting_coefficient_α_eV_Å": 0, "conduction_spin_splitting_meV": 0, "conduction_spin_splitting_coefficient_α_eV_Å": 0}, "measured": ["Measured on YZnAsO (P4/nmm): band gap 1.9 eV (optical)."], "ground_state": {"method": "r²SCAN", "program": "dft", "energy_above_hull_meV_per_atom": 10, "magnetic_order": "none"}, "notes_on_the_results": {"notes": ["Without the coupling, neither edge is a threefold level that lies clear of the other bands, so no split-off energy is given.", "The remaining notes are on the crystal's structure and ground state.", "The crystal lies 10 meV per atom above another structure of this formula, one from the Materials Project in space group P4/nmm."]}, "run_times": {"this_property": ["r²SCAN+SOC single point with band energies (8 atoms, 100 k-points, with a search for the band edges over many further k-points): 13 s on 16 vCPUs (AMD EPYC)."]}}